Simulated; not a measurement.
{"material": "I4₁/amd YSi₂(103) on P4/mmm CoPt(001)", "family": "joints between two conductors", "design": {"substrate": "CoPt", "film": "YSi2", "fit": 1}, "method": "One abrupt interface between two stoichiometric slabs in vacuum, at 0 K, with the film strained to the substrate. Indices are on the axes of each space group's standard setting. Each crystal was relaxed beforehand in r²SCAN+rVV10 in VASP. The learned potential PET-MAD ranked its faces and endings, and with D3 chose the arrangement, and but for magnetic metals and some other magnets set the film's thinning and inner displacements and each slab's far face, which DFT holds as they are. r²SCAN+rVV10 in our DFT code (PAW, 480 eV, dipole correction) relaxed up to 6 Å on each side of the interface, and the same atoms of each slab alone, for up to three pairs of endings. The values are those of the pair with the highest work of separation less the cost of its two cuts, which is the potential's less what the bare slabs gain in DFT.", "check_against_measurements": {"summary": "The works were compared with published values for 30 pairs. The 6 pairs of solid elements, whose values rest on estimated surface energies, were 0.27 J/m² off (root mean square), but the 24 of a metal on a carbide, nitride or boride, mostly measured as liquid drops and then raised by 28% (the median by which the solid metals' calculated surface energies exceed their liquids' measured surface tensions), were 1.3 J/m² too high on average, and their differences hardly beat predicting none (1.15 against 1.26 J/m²). The work functions of 41 faces, nearly all of elements, were 0.31 eV off, and 0.11 eV too low on average. Works between other compounds, and the distance, are unchecked. About a fifth of the library was added after this comparison: most of its magnets, ordered alloys and semimetals, every crystal of over 24 atoms, and those with Pr, Nd or a noble gas.", "properties": {"work of separation": {"bar": "missed, with an error in a change of 1.18 J/m², against a bar of 0.45 and 1.44 for predicting no change", "least_change_taken_as_resolved": "1.45 J/m²"}, "contact potential": {"bar": "missed, with an error in a change of 0.41 eV, against a bar of 0.30 and 0.82 for predicting no change", "least_change_taken_as_resolved": "0.45 eV"}}}, "warnings": ["Nothing tests how far the two crystals would react in time, or whether this interface could be grown. Other faces, endings or oxygen contents can give very different values."], "substrate": {"formula": "CoPt", "space_group": "P4/mmm", "lattice_lengths_A": [2.672, 2.672, 3.711], "face": "(001)", "cells_in_the_ending": 1, "outer_planes_before_relaxing": "Pt, Co at 1.9 Å", "on_the_relaxed_bare_face": "each element's outermost atom lies at a depth of 0.0 Å for Pt and 1.8 Å for Co", "bare_work_function_eV": 5.23}, "film": {"formula": "YSi2", "space_group": "I4_1/amd", "lattice_lengths_A": [3.953, 3.953, 14.593], "face": "(103)", "cells_in_the_ending": 1, "outer_planes_before_relaxing": "Si, YSi at 0.8 Å, YSi at 1.6 Å, Si at 2.3 Å", "on_the_relaxed_bare_face": "each element's outermost atom lies at a depth of 0.0 Å for Si and 0.8 Å for Y", "note": "The lattice lengths are the unstrained crystal's, and the bare levels the strained film's.", "bare_work_function_eV": 4.3}, "fit": "1 cell of YSi₂(103) on 5 of CoPt(001), with [010] along [110], in 35.7 Å² and 64 atoms; the film is strained by +0.5% and −4.4% in the plane and +2.7% along its normal", "values": {"work_of_separation_J_per_m2": 4.04, "shortest_distance_across_A": 2.34, "contact_potential_eV": -0.94}, "standard_errors": {"work_of_separation_J_per_m2": 0.03, "contact_potential_eV": 0.37, "shortest_distance_across_A": 0.04}, "definitions": {"work_of_separation_J_per_m2": "The energy to part the interface into two relaxed slabs, with the film still strained.", "shortest_distance_across_A": "The shortest distance between an atom of the substrate and one of the film.", "contact_potential_eV": "The film's work function less the substrate's, on the bare faces that join.", "standard_errors": "Rough allowances for tied endings, a field in a slab, charge in r²SCAN's bands or a semimetal's gap on the k-mesh. They aren't statistical, and leave out the method's own error."}, "search": ["the learned potential PET-MAD, with D3's dispersion, relaxed 32 placings of 2 pairs of endings, and has a work of separation of 4.46 J/m² for this one", "CoPt ends, before relaxing and in one cell of its face, in Pt, Co at 1.9 Å", "YSi₂ ends, before relaxing and in one cell of its face, in Si, YSi at 0.8 Å, YSi at 1.6 Å, Si at 2.3 Å", "the potential has no spin, and was given Ni in place of Co", "in the search, ferromagnetic CoPt kept its bulk's structure throughout"], "other_endings": ["in the same DFT with CoPt ending in Co, Pt at 1.9 Å, which ranks 0.01 J/m² behind: contact potential −0.20 eV and work of separation 4.09 J/m², with a bare work function of 4.49 eV for CoPt and Si–Co nearest across (its joined cell's furthest atom, of Si, moved 1.63 Å; less sure, for a rearranged joined cell)", "another pair of endings ties with the first, in this ranking or in the potential's alone, so its values could have come first"], "bonding": "shortest distance across 2.34 Å (Si–Pt, the film's atom first); contacts within 1.17 times their covalent radii and 0.7 Å of both atoms' shortest: Si–Pt 22.4 per nm² at 2.34–2.49 Å, Y–Pt 8.4 per nm² at 2.88–3.06 Å", "structure": {"cell_A": [[2.672, 2.672, 0.0], [-8.016, 5.344, 0.0], [0.0, 0.0, 40.32]], "symbols": "Co Pt Co Pt Co Pt Co Pt Co Pt Co Pt Co Pt Co Pt Co Pt Co Pt Co Pt Co Pt Co Pt Co Pt Co Pt Co Pt Co Pt Co Pt Co Pt Co Pt Si Si Y Y Si Si Si Si Y Y Si Si Si Si Y Y Si Si Si Si Y Y Si Si", "substrate_atoms": 40, "positions_from_the_learned_potential_A": [[-5.34, 5.34, 7.21], [-4.01, 6.68, 9.07], [-5.34, 5.34, 10.92], [-4.01, 6.68, 12.78], [-5.34, 5.34, 14.63], [-4.01, 6.68, 16.49], [-5.34, 5.34, 18.35], [-4.01, 6.68, 20.2], [-2.67, 2.67, 7.21], [-1.34, 4.01, 9.07], [-2.67, 2.67, 10.92], [-1.34, 4.01, 12.78], [-2.67, 2.67, 14.63], [-1.34, 4.01, 16.49], [-2.67, 2.67, 18.35], [-1.34, 4.01, 20.2], [-2.67, 5.34, 7.21], [-4.01, 4.01, 9.07], [-2.67, 5.34, 10.92], [-4.01, 4.01, 12.78], [-2.67, 5.34, 14.63], [-4.01, 4.01, 16.49], [-2.67, 5.34, 18.35], [-4.01, 4.01, 20.2], [0.0, 0.0, 7.21], [1.34, 1.34, 9.07], [0.0, 0.0, 10.92], [1.34, 1.34, 12.78], [0.0, 0.0, 14.63], [1.34, 1.34, 16.49], [0.0, 0.0, 18.35], [1.34, 1.34, 20.2], [0.0, 2.67, 7.21], [-1.34, 1.34, 9.07], [0.0, 2.67, 10.92], [-1.34, 1.34, 12.78], [0.0, 2.67, 14.63], [-1.34, 1.34, 16.49], [0.0, 2.67, 18.35], [-1.34, 1.34, 20.2], [-4.83, 7.5, 33.11], [-1.93, 4.61, 32.57], [0.34, 2.33, 32.27], [-4.84, 4.84, 31.62], [-2.58, 2.58, 31.65], [-5.1, 7.77, 30.84], [-1.35, 1.34, 30.04], [-3.85, 6.52, 29.3], [-1.6, 4.27, 29.28], [1.3, 1.37, 28.48], [-4.45, 4.46, 28.46], [-1.63, 1.62, 27.76], [-3.17, 3.19, 26.95], [-0.33, 0.34, 26.24], [-3.47, 6.14, 26.2], [-0.53, 3.2, 25.38], [-6.38, 6.39, 25.23], [-3.43, 3.43, 24.67], [-5.05, 5.06, 23.88], [-2.17, 2.17, 23.08], [-0.04, 0.04, 22.88], [-2.43, 5.1, 22.5], [-0.14, 2.82, 21.82], [-5.33, 5.33, 21.61]], "relaxed_positions_A": [[-5.34, 5.34, 7.21], [-4.01, 6.68, 9.07], [-5.34, 5.34, 10.92], [-4.01, 6.68, 12.78], [-5.34, 5.34, 14.63], [-4.02, 6.7, 16.5], [-5.39, 5.39, 18.36], [-4.04, 6.71, 20.24], [-2.67, 2.67, 7.21], [-1.34, 4.01, 9.07], [-2.67, 2.67, 10.92], [-1.34, 4.01, 12.78], [-2.67, 2.67, 14.63], [-1.33, 4.01, 16.47], [-2.66, 2.67, 18.28], [-1.35, 4.02, 20.0], [-2.67, 5.34, 7.21], [-4.01, 4.01, 9.07], [-2.67, 5.34, 10.92], [-4.01, 4.01, 12.78], [-2.67, 5.34, 14.63], [-4.02, 4.02, 16.47], [-2.71, 5.38, 18.3], [-3.98, 3.99, 20.1], [0.0, 0.0, 7.21], [1.34, 1.34, 9.07], [0.0, 0.0, 10.92], [1.34, 1.34, 12.78], [0.0, 0.0, 14.63], [1.33, 1.34, 16.48], [-0.02, 0.02, 18.39], [1.27, 1.4, 20.46], [0.0, 2.67, 7.21], [-1.34, 1.34, 9.07], [0.0, 2.67, 10.92], [-1.34, 1.34, 12.78], [0.0, 2.67, 14.63], [-1.33, 1.33, 16.48], [0.06, 2.62, 18.33], [-1.37, 1.37, 20.23], [-4.85, 7.51, 33.17], [-1.95, 4.62, 32.63], [0.32, 2.34, 32.33], [-4.86, 4.85, 31.68], [-2.6, 2.59, 31.71], [-5.12, 7.78, 30.9], [-1.36, 1.35, 30.1], [-3.87, 6.53, 29.37], [-1.62, 4.28, 29.34], [1.28, 1.38, 28.54], [-4.47, 4.47, 28.53], [-1.65, 1.63, 27.83], [-3.19, 3.2, 27.01], [-0.34, 0.33, 26.28], [-3.44, 6.1, 26.24], [-0.53, 3.21, 25.5], [-6.34, 6.34, 25.32], [-3.42, 3.41, 24.69], [-5.01, 5.0, 23.91], [-2.12, 2.12, 23.14], [0.02, -0.02, 23.04], [-2.38, 5.05, 22.48], [-0.2, 2.88, 21.81], [-5.28, 5.28, 21.63]], "largest_force_eV_per_A": 0.057}, "run_times": ["structure search with the learned potential PET-MAD and D3 (64 atoms): 150 s on 16 vCPUs (AMD EPYC).", "r²SCAN+rVV10 relaxation of a slab in our DFT code, 5 runs (24 to 64 atoms): 17 to 590 s each on 16 vCPUs (AMD EPYC).", "r²SCAN+rVV10 single point of a slab in our DFT code, 5 runs (24 to 64 atoms): 16 to 571 s each on 16 vCPUs (AMD EPYC, Intel Xeon)."]}